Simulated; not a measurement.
{"formula": "Li6CuB4O10", "space_group": "P-1", "property": "magnetic ground state among collinear orders", "method": {"name": "r²SCAN+U (U = 3 eV on Cu)", "program": "dft", "known_error": "It can choose the wrong order, or give one to a crystal that really has none, and on three antiferromagnets of divalent Cu in our tests, r²SCAN with a U made the strongest coupling 1.3 to 1.9 times the measured one. Its competing phases and elements may have used any of our builds. Put on one zero, their energies agreed within 0.13 meV per atom in nine of ten, but about one magnetic run in fifty ended in another state."}, "notes": ["The moments are spins alone, and a site's is that within a sphere whose radius is about 0.4 of its atom's shortest bond.", "A label such as Cu1 counts that element's sites, in the structure's order.", "In our tests on ten oxides and oxychlorides of divalent Cu, the gap in r²SCAN with a U missed measured ones by 0.4 eV on average, and was from 1.0 too narrow to 0.4 too wide."], "caution": "Some of these results are doubtful; see the notes after them.", "values": {"magnetic_order": "ferromagnetic", "kind_of_order_is_decided_in_this_method": false, "net_moment_μB_per_formula_unit": 1.0, "magnetisation_T": 0.059, "site_moments_μB": {"Cu1": 0.7, "Cu2": 0.7, "O2": 0.05, "O4": 0.06, "O6": 0.05, "O7": 0.05, "O13": 0.05, "O14": 0.06}, "list_of_orders": [{"order": "spins opposed in none of the Cu1–Cu1 pairs at 4.81 Å, all of the Cu1–Cu2 pairs at 6.21 Å and all of the Cu2–Cu2 pairs at 6.80 Å", "energy_meV_per_magnetic_atom": -0.1}, {"order": "spins opposed in none of the Cu1–Cu1 pairs at 4.81 Å, all of the Cu1–Cu2 pairs at 6.21 Å and none of the Cu2–Cu2 pairs at 6.80 Å", "energy_meV_per_magnetic_atom": -0.1}, {"order": "spins opposed in all of the Cu1–Cu1 pairs at 4.81 Å, all of the Cu1–Cu2 pairs at 6.21 Å and all of the Cu2–Cu2 pairs at 6.80 Å", "energy_meV_per_magnetic_atom": 0.0}, {"order": "parallel spins", "energy_meV_per_magnetic_atom": 0}]}, "structure": {"cell": {"a": 4.814, "b": 9.209, "c": 13.864, "alpha": 104.07, "beta": 96.19, "gamma": 94.65}, "sites": [["Li", "2i", 0.0453, 0.8042, 0.815], ["Li", "2i", 0.0641, 0.3786, 0.0325], ["Li", "2i", 0.0874, 0.0803, 0.8102], ["Li", "2i", 0.2127, 0.9395, 0.6317], ["Li", "2i", 0.3282, 0.1407, 0.4875], ["Li", "2i", 0.3689, 0.4321, 0.9138], ["Li", "2i", 0.3809, 0.1723, 0.3116], ["Li", "2i", 0.442, 0.5722, 0.6046], ["Li", "2i", 0.4935, 0.4049, 0.1969], ["Cu", "1a", 0, 0, 0], ["Cu", "2i", 0.2971, 0.3156, 0.67], ["B", "2i", 0.0821, 0.452, 0.3318], ["B", "2i", 0.1768, 0.6858, 0.4802], ["B", "2i", 0.2014, 0.658, 0.1835], ["B", "2i", 0.2746, 0.8936, 0.3317], ["B", "2i", 0.4136, 0.7746, 0.9946], ["B", "2i", 0.4616, 0.9992, 0.1475], ["O", "2i", 0.0276, 0.5882, 0.1], ["O", "2i", 0.0556, 0.2536, 0.546], ["O", "2i", 0.1139, 0.7834, 0.2499], ["O", "2i", 0.1621, 0.806, 0.9529], ["O", "2i", 0.1611, 0.024, 0.3571], ["O", "2i", 0.1866, 0.5253, 0.6962], ["O", "2i", 0.1914, 0.0323, 0.1337], ["O", "2i", 0.2208, 0.3416, 0.281], ["O", "2i", 0.2418, 0.5458, 0.4209], ["O", "2i", 0.3506, 0.9258, 0.7729], ["O", "2i", 0.3627, 0.7506, 0.563], ["O", "2i", 0.4374, 0.122, 0.9187], ["O", "2i", 0.4605, 0.6156, 0.2058], ["O", "2i", 0.469, 0.1281, 0.6253], ["O", "2i", 0.4708, 0.3535, 0.0422]], "relaxed_in": "r²SCAN+U (U = 3 eV on Cu)", "starting_structure": "a calculated one from the Materials Project"}, "ground_state": {"method": "r²SCAN+U", "program": "dft", "energy_above_hull_meV_per_atom": 8}, "notes_on_the_results": {"notes": ["By their coarse meshes of k-points, the list's energies can be several meV off.", "The lowest orders that were compared lie within 1 meV per magnetic atom of each other, so in this method the crystal would order only below about 10 K, if at all, unless other pairs of spins couple more strongly.", "The magnetic order is undecided, since the lowest states are too close to rank with confidence. One of them has opposed spins and no net moment, and the values are for another.", "No state is clearly lower than this one, of those found from 18 collinear starts. The list's distances and energies, per Cu, are from rougher runs with fewer k-points, on the structure relaxed from parallel spins. With the full k-points, and relaxed only where that promised a gain, the best other state lies 0.1 meV per Cu lower. That is so slight that parallel spins are shown by convention. In the rougher runs, an opposed order at −0.1 meV per Cu has a gap in r²SCAN+U that is 0.05 eV wider than parallel spins'. The list leaves out further states, from 0.0 up.", "The electrons with a U may settle in several states, and this is the lowest that a search found in this cell."]}}